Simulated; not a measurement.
{"formula": "RaEuF5", "space_group": "C2/c", "property": "magnetic ground state among collinear orders", "method": {"name": "r²SCAN", "program": "dft", "known_error": "On compounds whose moments are Eu's in our tests, it told rightly whether a magnet has a net moment or is an antiferromagnet in 40 of 65, gave a net moment to 25 of the 51 antiferromagnets, and gave moments to all 6 that have no magnetic order."}, "notes": ["The moments are spins alone, and a site's is that within a sphere whose radius is about 0.4 of its atom's shortest bond.", "The values with spin–orbit coupling rest on a further run, with no atom moved and the spins started along c. All the others leave it out.", "Nearly all the compounds of Ra from which the hull is built are copies of like elements' compounds, so a missing competing phase is likelier than usual.", "r²SCAN puts Eu's filled 4f levels too high, which narrows the gap of a compound of divalent Eu or closes it, and its volume can be 5% too small. It also binds trivalent Eu too weakly, by about 0.6 eV for each Eu atom beyond its usual error, in our test against measurement.", "Beside the open 4f shell of trivalent Ce, Eu or Yb, the gap in r²SCAN usually opens at the 4f levels, and was 4 to 8 times too narrow in our tests on five oxides.", "With spin–orbit coupling a gap in r²SCAN is usually too narrow, so it needn't be nearer the real one than the gap without."], "caution": "Some of these results are doubtful; see the notes after them.", "structure": {"cell": {"a": 4.531, "b": 16.647, "c": 6.057, "beta": 92.57}, "sites": [["Ra", "4e", 0, 0.1726, 0.25], ["Eu", "4e", 0, 0.4271, 0.25], ["F", "4e", 0, 0.885, 0.25], ["F", "8f", 0.0142, 0.3167, 0.0147], ["F", "8f", 0.2213, 0.4644, 0.5933]], "relaxed_in": "r²SCAN", "starting_structure": "a guess, made by putting other elements into another crystal's structure, with its cell estimated from like compounds, by learned potentials and a fit to DFT's volumes"}, "values": {"magnetic_order": "antiferromagnetic", "kind_of_order_is_decided_in_this_method": false, "net_moment_μB_per_formula_unit": 0.0, "site_moments_μB": {"Eu": [5.9, -5.9]}, "with_spin_orbit": {"sizes_of_spin_moments_μB": {"Eu": 5.87}}, "without_it_on_the_same_k_points": {"sizes_of_spin_moments_μB": {"Eu": 5.9}}, "list_of_orders": [{"order": "the ground state's order (spins opposed in all of the Eu–Eu pairs at 3.88 Å, none at 4.53 Å and all at 6.96 Å)", "energy_meV_per_magnetic_atom": -0.3}, {"order": "spins opposed in all of the Eu–Eu pairs at 3.88 Å, none at 4.53 Å and none at 6.96 Å", "energy_meV_per_magnetic_atom": -0.3}, {"order": "spins opposed in half of the Eu–Eu pairs at 3.88 Å, none at 4.53 Å and half at 6.96 Å", "energy_meV_per_magnetic_atom": -0.1}, {"order": "parallel spins", "energy_meV_per_magnetic_atom": 0}, {"order": "spins opposed in all of the Eu–Eu pairs at 3.88 Å, all at 4.53 Å and half at 6.96 Å", "energy_meV_per_magnetic_atom": 0.1}]}, "ground_state": {"method": "r²SCAN", "program": "dft", "energy_above_hull_meV_per_atom": 0}, "notes_on_the_results": {"notes": ["By their coarse meshes of k-points, the list's energies can be several meV off.", "The lowest orders that were compared lie within 1 meV per magnetic atom of each other, so in this method the crystal would order only below about 10 K, if at all, unless other pairs of spins couple more strongly.", "Its Eu has a moment of about 6 μB, which marks it as trivalent, or nearly so. The real trivalent ion has no moment in its ground state, since its orbital moment, which is left out here, cancels its spin. r²SCAN also puts its one empty majority-spin 4f level at or just above the Fermi level, which closes any real gap or makes it far too narrow.", "The magnetic order is undecided, since the lowest states are too close to rank with confidence. One of them has a net moment of 6.0 μB per formula unit, and the values are for another. Spins are opposed in all of the Eu–Eu pairs at 3.88 Å and in none at 4.53 Å. The spins form alternating (001) layers, 3.0 Å apart. The pairs that F bridges at over 140° are Eu–F–Eu at 4.53 Å (146°), all parallel.", "This is the lowest state found from nine collinear starts. The list's distances and energies, per Eu, are from rougher runs with fewer k-points, on the structure relaxed from parallel spins. With the full k-points, and relaxed only where that promised a gain, this state lies 0.3 meV per Eu below parallel spins. Relaxing this order promised next to no gain, so its structure is the one to which the parallel start relaxed. The gap depends on the order: in r²SCAN and on the same k-points, another state, with a net moment of 6.0 μB per formula unit, has a gap that is 0.07 eV narrower. The list leaves out further states, from 0.0 up."]}}